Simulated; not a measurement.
{"formula": "Ba2MnV2O8(OH)", "space_group": "P2_1/m", "property": "surface energy and band edges", "of": {"face": "(1 0 0)", "termination": "O, with half a plane of O at 0.47 Å, V at 0.89 Å and Ba at 1.80 Å beneath it as cut"}, "method": {"name": "r²SCAN+U (U = 1.7 eV on Mn and 1 eV on V) on a slab", "program": "dft"}, "notes": ["The cut isn't flat, but goes round some atoms.", "In the slab's middle, the orbitals that have a U started from the crystal's own filling. Near its faces they went on from a thinner slab's, which had started from that too. The free atoms were slightly shaken. The outer ions' other fillings weren't searched, and one may lie lower.", "The slab is bare and stoichiometric. A learned potential (PET-OMat) chose its cut and starting positions, from which r²SCAN+U relaxed it, with its middle held.", "The remaining notes are on the crystal's structure and ground state.", "In our tests on oxides, the gap in r²SCAN with a U missed measured ones by 0.5 eV on average, and was about as often too wide as too narrow.", "r²SCAN+U can choose the wrong magnetic order, or give one to a crystal that really has none."], "caution": "Some of these results are doubtful; see the notes after them.", "values": {"surface_energy_J_per_m2": null, "ionisation_energy_eV": null, "electron_affinity_eV": null}, "structure": {"cell": {"a": 7.884, "b": 6.213, "c": 9.057, "beta": 112.2}, "sites": [["Ba", "2e", 0.2661, 0.25, 0.7584], ["Ba", "2e", 0.6764, 0.25, 0.5895], ["Mn", "2a", 0, 0, 0], ["V", "2e", 0.0489, 0.25, 0.3311], ["V", "2e", 0.4487, 0.25, 0.1736], ["O", "2e", 0.2142, 0.25, 0.0504], ["O", "2e", 0.2686, 0.25, 0.4528], ["O", "2e", 0.5699, 0.25, 0.054], ["O", "2e", 0.8368, 0.25, 0.9389], ["O", "2e", 0.9273, 0.25, 0.4469], ["O", "4f", 0.0059, 0.0132, 0.2145], ["O", "4f", 0.4947, 0.5307, 0.7048], ["H", "2e", 0.7422, 0.25, 0.9877]], "relaxed_in": "r²SCAN+U (U = 1.7 eV on Mn and 1 eV on V)", "starting_structure": "a measured one from the Crystallography Open Database", "slab": {"atoms": 90, "thickness_A": 21.9, "surface_cell": {"a": 6.21, "b": 9.06, "gamma": 90.0}}}, "ground_state": {"method": "r²SCAN+U", "program": "dft", "energy_above_hull_meV_per_atom": 0, "magnetic_order": "ferromagnetic", "kind_of_order_is_decided_in_this_method": false}, "notes_on_the_results": {"notes": ["The slab, or the cell that it's set against, may not have kept the crystal's state of spins and orbitals. So its figures are unreliable, and none is given as a value.", "The cut breaks 17.8 Ba–O (2.68 to 2.98 Å) bonds per nm², besides 3.6 O–H (1.68 Å) contacts, for the two new faces together.", "The remaining notes are on the crystal's structure and ground state.", "The magnetic order is undecided, since the lowest states are too close to rank with confidence."], "on_the_method": {"known_error": "None applies, since it gives no value."}}, "run_times": {"this_property": ["The learned potential PET-OMat, first guess at the structure, which DFT may not use (30 atoms): 11 s on 4 vCPUs (AMD EPYC).", "The learned potential PET-OMat, screening and relaxations of candidate slabs, 4 runs: from 4.6 min (at most 96 atoms, 1 face) to 13 min (at most 96 atoms, 12 faces) on 16 vCPUs (AMD EPYC), summing to 29 min.", "r²SCAN+U relaxation in a fixed cell, 11 runs (spin-polarised): from 94 s (30 atoms, 100 k-points, 6 steps) to 5.5 min (90 atoms, 12 k-points, cell with vacuum, 14 steps) on 16 vCPUs, summing to 38 min.", "r²SCAN+U single point, 14 runs (spin-polarised): from 18 s (30 atoms, 100 k-points) to 3.8 min (90 atoms, 20 k-points, cell with vacuum) on 16 vCPUs, summing to 24 min.", "r²SCAN+U single point with band energies, 6 runs (spin-polarised): from 10 s (30 atoms, 24 k-points, bands at 1 k-point) to 13 min (90 atoms, 15 k-points, bands at 17 k-points, cell with vacuum) on 16 vCPUs, summing to 33 min.", "HSE06 single point with band energies (30 atoms, 24 k-points, bands at 1 k-point, spin-polarised): 42 s on 16 vCPUs (AMD EPYC).", "HSE06 single point, unfinished, 3 runs (60 atoms, spin-polarised, cell with vacuum): from 6.7 h to 10 h (both of those: 6 k-points) on 16 vCPUs, summing to 27 h.", "Together these used 460 vCPU-hours.", "These runs were for 4 cuts of its faces together."]}}